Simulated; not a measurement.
{"formula": "MgGa2SiAs4", "space_group": "I-42m", "property": "Bader charges", "method": {"name": "r²SCAN, with Bader's analysis of the density", "program": "our DFT code", "known_error": "In our tests on over 100 crystals, our DFT code's and VASP's mean charges of an element differed by 0.01 e in the median, and by about 0.3 e at most, in perchlorates, where our DFT code's match a calculation with all the electrons."}, "notes": ["A Bader charge is not an oxidation state: in a salt it's usually smaller, and in an alloy it also counts how the atoms share the space.", "Our own script averages the atoms' charges, and gives any maximum of the density on a bond between two like atoms of a non-metal or metalloid to those atoms.", "The remaining notes are on the crystal's structure and ground state.", "The gap in r²SCAN is typically 20 to 30% too narrow, by our tests."], "values": {"mean_charges_e": {"Mg": 1.59, "Ga": 0.76, "Si": 1.39, "As": -1.13}, "mean_basin_volumes_Å3": {"Mg": 7.0, "Ga": 17.0, "Si": 13.3, "As": 32.7}}, "structure": {"cell": {"a": 5.769, "c": 11.111}, "sites": [["Mg", "2a", 0, 0, 0], ["Ga", "4d", 0, 0.5, 0.25], ["Si", "2b", 0, 0, 0.5], ["As", "8i", 0.234, 0.234, 0.3751]], "relaxed_in": "r²SCAN", "starting_structure": "a calculated one from the Alexandria database"}, "ground_state": {"method": "r²SCAN", "program": "our DFT code", "energy_above_hull_meV_per_atom": 14, "magnetic_order": "none"}, "run_times": {"this_property": ["Our DFT code, r²SCAN single point with Bader charges (8 atoms, 200 k-points): 12 s on 4 vCPUs (AMD EPYC)."]}}